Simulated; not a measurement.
{"material": "La3Al", "space_group": "P6_3/mmc (194)", "method": "Plane-wave PAW DFT in our DFT code, on a perfect, fully ordered crystal, which may really be disordered, or stable only at another pressure or temperature. The main method, r²SCAN, relaxed it at 0 K within its space group, and searched its primitive cell for a lower electronic or magnetic state. Its Fermi surface is in r²SCAN, PBEsol, LAK (the meta-GGA of Lebeda, Aschebrock and Kümmel), HSE06 and r²SCAN with spin–orbit coupling, all from that structure and any moments, with no further search. Spin–orbit coupling is left out unless it's named. The interpolated bands were cut into sheets at a row of energies, for a thermal mean at 295 K, and Chambers's formula was summed over the electrons' semiclassical orbits on them, without magnetic breakdown. Except in any section on phonons, the scattering isn't calculated. Every state is assumed to have either the same mean free path λ or the same relaxation time, whose size then cancels from the weak-field Hall coefficient. In r²SCAN, PBEsol, LAK, HSE06 and r²SCAN with spin–orbit coupling the sheets are the program's coarser ones, since the run with the usual ones failed. The Hall tensors for assumed scattering in r²SCAN, PBEsol, LAK, HSE06 and r²SCAN with spin–orbit coupling, at 295 K, and any bands' parts of them, come instead from further runs, in which our own code summed the weak-field limit of Chambers's formula over the sheets' triangles, with no orbits. Those sheets were cut at the usual accuracy.", "definitions": "The Hall tensor R is that of E = (R B) × J, and is negative for electrons. Its mean is a third of its trace. The Hall density is 1/|eR|, from that mean, and counts the carriers only for a single round pocket. ρλ is the resistivity times an equal path, and its mean is that of the mean conductivity. The Hall mobility is the size of the mean R over the mean resistivity, so in an anisotropic metal it mixes directions. It's left out where the anisotropy is extreme, or puts it above the mobility for every choice of axes. The ballistic conductance is per area of the named plane. x lies along a, y in the plane of a and b, and z at right angles to both.", "tests": "Our tests, as shares of a Hall tensor's largest component (or of 0.5e-10 m³/C, if that is more), for assumed scattering: in the main method, finer meshes and sheets moved about 4,000 metals' tensors at 0 K by a median 0.3%, about one in 100 by over 10%, and the worst by 56%. Our own sum over the triangles stands in for the orbits where the usual sheets failed, where ρλ differs over tenfold between directions, or where the tensors at 0 and 295 K lie very far apart. In PBEsol, VASP with BoltzTraP2 repeated 131 cells of up to 8 atoms within a median 2.5% for equal paths and 5% for equal times, though a tenth were over about 20% off, and the worst 73%. The finer settings moved the mean transverse magnetoresistance at 100 T nm by a median 0.3% of itself and up to 20%, where it's over 0.001%. HSE06's k-mesh is twice as coarse as the others', and neither it nor the phonons' meshes were tested.", "lab_check": "Our Hall coefficients missed their lab check, which was fixed beforehand for equal paths. In 15 nonmagnetic compounds at room temperature, two of them silicides and none an aluminide, the main method's differed from the measured ones by a median 59%, with one sign wrong, and 5 of 14 elements' signs were wrong too. For equal times the compounds' differed by 57%, with no sign wrong. With the phonons' own scattering they differed by 39%, with no sign wrong, in the 14 that gave a value. Most of the measurements are of films or were read off figures, and three doubtful ones were left out. Other studies of three of our worst misses, which we looked for only afterwards, differ from those used by up to tenfold and lie nearer to ours, so these figures may overstate our errors up to twofold.", "series": ["The Al–La system: Hall coefficients"], "doubts": ["Some of these results are doubtful; see the notes after them."], "with_the_phonons'_scattering": "Its phonons weren't calculated, so its stability is unchecked too.", "Hall_coefficient_at_295_K_for_assumed_scattering_1e-10_m3_C": {"r²SCAN": {"equal_mean_free_paths": {"field along a": -0.337, "field along c": -2.53, "mean": -1.07}, "equal_relaxation_times": {"field along a": 0.101, "field along c": -3.03, "mean": -0.944}}, "PBEsol": {"equal_mean_free_paths": {"field along a": -0.317, "field along c": -3.5, "mean": -1.38}, "equal_relaxation_times": {"field along a": 0.069, "field along c": -3.33, "mean": -1.06}}, "LAK": {"equal_mean_free_paths": {"field along a": -0.197, "field along c": -2.17, "mean": -0.853}, "equal_relaxation_times": {"field along a": 0.254, "field along c": -3.0, "mean": -0.831}}, "HSE06": {"equal_mean_free_paths": {"field along a": -0.255, "field along c": -2.57, "mean": -1.03}, "equal_relaxation_times": {"field along a": 0.076, "field along c": -3.33, "mean": -1.06}}, "r²SCAN with spin–orbit coupling": {"equal_mean_free_paths": {"field along a": -0.369, "field along c": -2.46, "mean": -1.07}, "equal_relaxation_times": {"field along a": 0.036, "field along c": -3.15, "mean": -1.02}}}, "its_mean_for_equal_paths": {"sign": "All 5 methods with a value have it negative, though they share that assumption.", "range_across_methods_1e-10_m3_C": 0.527, "as_percent_of_their_mean_size": 49.0}, "from_that_mean": {"r²SCAN": {"sign": "as of electrons", "Hall_density_1e22_per_cm3": 5.83, "Hall_density_per_atom": 1.81, "Hall_mobility_for_each_nm_of_path_cm2_V_s": 0.716}, "PBEsol": {"sign": "as of electrons", "Hall_density_1e22_per_cm3": 4.54, "Hall_density_per_atom": 1.4, "Hall_mobility_for_each_nm_of_path_cm2_V_s": 0.923}, "LAK": {"sign": "as of electrons", "Hall_density_1e22_per_cm3": 7.32, "Hall_density_per_atom": 2.27, "Hall_mobility_for_each_nm_of_path_cm2_V_s": 0.569}, "HSE06": {"sign": "as of electrons", "Hall_density_1e22_per_cm3": 6.08, "Hall_density_per_atom": 1.88, "Hall_mobility_for_each_nm_of_path_cm2_V_s": 0.673}, "r²SCAN with spin–orbit coupling": {"sign": "as of electrons", "Hall_density_1e22_per_cm3": 5.85, "Hall_density_per_atom": 1.81, "Hall_mobility_for_each_nm_of_path_cm2_V_s": 0.699}}, "by_band_in_r²SCAN_for_equal_paths": {"about": "The bands near the Fermi level, upwards in energy, but for those with next to no part. Two that a screw axis sticks together on a face of the zone count as one.", "bands": [{"percent_of_the_conductivity": 58.3, "part_of_the_mean_Hall_coefficient_1e-10_m3_C": 1.21}, {"percent_of_the_conductivity": 41.7, "part_of_the_mean_Hall_coefficient_1e-10_m3_C": -2.28}]}, "magnetoresistance": {"about": "The rise of the resistivity in a field, in % and to no finer than 0.001, for equal paths. It depends only on the field times the path. A mean is over fields and currents along x, y and z. These values have no lab check.", "transverse_mean": {"r²SCAN": {"100 T nm": 3.0, "1000 T nm": 53.0}, "PBEsol": {"100 T nm": 3.2, "1000 T nm": 53.0}, "LAK": {"100 T nm": 2.9, "1000 T nm": 52.0}, "HSE06": {"100 T nm": 2.6, "1000 T nm": 46.0}, "r²SCAN with spin–orbit coupling": {"100 T nm": 4.0, "1000 T nm": 70.0}}, "longitudinal_mean": {"r²SCAN": {"100 T nm": 1.3, "1000 T nm": 18.0}, "PBEsol": {"100 T nm": 1.4, "1000 T nm": 19.0}, "LAK": {"100 T nm": 1.3, "1000 T nm": 17.0}, "HSE06": {"100 T nm": 1.2, "1000 T nm": 15.0}, "r²SCAN with spin–orbit coupling": {"100 T nm": 1.1, "1000 T nm": 17.0}}, "in_r²SCAN_at_100_T_nm": {"field along x": {"current along x": 1.1, "current along y": 1.7, "current along z": 4.1}, "field along y": {"current along x": 1.7, "current along y": 1.0, "current along z": 4.1}, "field along z": {"current along x": 3.1, "current along y": 3.1, "current along z": 1.9}}}, "Fermi_surface": {"r²SCAN": {"rho_lambda_1e-16_ohm_m2": {"along a": 13.1, "along c": 20.6, "mean": 14.9}, "mean_speed_1e5_m_s": 3.78, "ballistic_conductance_1e15_S_m2": {"(0001)": 0.387, "(10-10)": 0.537, "(11-20)": 0.534, "(10-11)": 0.481}}, "PBEsol": {"rho_lambda_1e-16_ohm_m2": {"along a": 13.3, "along c": 19.5, "mean": 14.9}, "mean_speed_1e5_m_s": 3.49, "ballistic_conductance_1e15_S_m2": {"(0001)": 0.401, "(10-10)": 0.532, "(11-20)": 0.531, "(10-11)": 0.486}}, "LAK": {"rho_lambda_1e-16_ohm_m2": {"along a": 13.1, "along c": 21.2, "mean": 15.0}, "mean_speed_1e5_m_s": 3.86, "ballistic_conductance_1e15_S_m2": {"(0001)": 0.38, "(10-10)": 0.539, "(11-20)": 0.533, "(10-11)": 0.478}}, "HSE06": {"rho_lambda_1e-16_ohm_m2": {"along a": 13.4, "along c": 21.0, "mean": 15.3}, "mean_speed_1e5_m_s": 4.41, "ballistic_conductance_1e15_S_m2": {"(0001)": 0.378, "(10-10)": 0.527, "(11-20)": 0.52, "(10-11)": 0.472}}, "r²SCAN with spin–orbit coupling": {"rho_lambda_1e-16_ohm_m2": {"along a": 13.3, "along c": 21.5, "mean": 15.3}, "mean_speed_1e5_m_s": 3.7, "ballistic_conductance_1e15_S_m2": {"(0001)": 0.376, "(10-10)": 0.53, "(11-20)": 0.525, "(10-11)": 0.469}}}, "at_0_K": {"Hall_coefficient_1e-10_m3_C": {"r²SCAN": {"equal_mean_free_paths": {"field along a": -0.716, "field along c": -1.03, "mean": -0.822}, "equal_relaxation_times": {"field along a": 0.025, "field along c": -2.81, "mean": -0.92}}}, "largest_change_of_a_component_with_finer_meshes_and_sheets_in_r²SCAN": {"equal_mean_free_paths": {"1e-10_m3_C": 0.003, "percent_of_the_largest_component": 0.3}, "equal_relaxation_times": {"1e-10_m3_C": 0.005, "percent_of_the_largest_component": 0.2}}}, "copper_calculated_likewise": {"Hall_coefficient_at_295_K_1e-10_m3_C": {"with_the_phonons'_scattering": {"r²SCAN": -0.399, "PBEsol": -0.389, "RPBE": -0.477}, "equal_mean_free_paths": {"r²SCAN": -0.357, "PBEsol": -0.358, "LAK": -0.35, "HSE06": -0.375}, "equal_relaxation_times": {"r²SCAN": -0.452, "PBEsol": -0.453, "LAK": -0.444, "HSE06": -0.472}}, "transverse_magnetoresistance_at_100_T_nm_percent": {"r²SCAN": 0.027, "PBEsol": 0.027, "LAK": 0.027, "HSE06": 0.028}}, "structure_in_r²SCAN": {"conventional_cell": {"lengths_A": [7.2486, 7.2486, 5.4445], "angles_deg": [90.0, 90.0, 120.0]}, "primitive_vectors_A": [[7.2486, 0.0, 0.0], [-3.6243, 6.2775, 0.0], [0.0, 0.0, 5.4445]], "fractional_sites": [["La", 0.8178, 0.6356, 0.25], ["La", 0.3644, 0.1822, 0.25], ["La", 0.8178, 0.1822, 0.25], ["La", 0.1822, 0.3644, 0.75], ["La", 0.6356, 0.8178, 0.75], ["La", 0.1822, 0.8178, 0.75], ["Al", 0.3333, 0.6667, 0.25], ["Al", 0.6667, 0.3333, 0.75]]}, "notes_on_the_results": {"doubts": ["In HSE06 the program warned of a possible lower state, with a gap or unpaired spins, though true metals can get that warning too. None was searched for.", "For a field along at least one axis, the Hall coefficient's sign depends on the scattering."]}, "run_times": ["r²SCAN relaxation of the crystal, with a search for lower electronic states, in our DFT code (8 atoms): 183 s on 32 vCPUs (AMD EPYC).", "r²SCAN Fermi sheets at 295 K, with their orbits in a magnetic field, in our DFT code, in which at least one calculation stopped for want of memory: 120 s on 16 vCPUs (Intel Xeon).", "r²SCAN Fermi sheets at 295 K, with their orbits in a magnetic field, in our DFT code (8 atoms): 54 s on 16 vCPUs (AMD EPYC).", "r²SCAN Fermi sheets at 0 K, with their orbits in a magnetic field, in our DFT code, 2 runs (8 atoms): 66 to 86 s each on 16 vCPUs (AMD EPYC 9755).", "PBEsol Fermi sheets at 295 K, with their orbits in a magnetic field, in our DFT code, in which at least one calculation stopped for want of memory: 72 s on 16 vCPUs (AMD EPYC 9755).", "PBEsol Fermi sheets at 295 K, with their orbits in a magnetic field, in our DFT code (8 atoms): 73 s on 16 vCPUs (Intel Xeon).", "LAK Fermi sheets at 295 K, with their orbits in a magnetic field, in our DFT code, in which at least one calculation stopped for want of memory: 183 s on 16 vCPUs (Intel Xeon).", "LAK Fermi sheets at 295 K, with their orbits in a magnetic field, in our DFT code (8 atoms): 53 s on 16 vCPUs (AMD EPYC 9755).", "HSE06 Fermi sheets at 295 K, with their orbits in a magnetic field, in our DFT code, in which at least one calculation stopped for want of memory: 157 s on 16 vCPUs (AMD EPYC 9755).", "HSE06 Fermi sheets at 295 K, with their orbits in a magnetic field, in our DFT code (8 atoms): 25 s on 16 vCPUs (AMD EPYC 9R45).", "r²SCAN with spin–orbit coupling Fermi sheets at 295 K, with their orbits in a magnetic field, in our DFT code, in which at least one calculation stopped for want of memory: 546 s on 16 vCPUs (Intel Xeon).", "r²SCAN with spin–orbit coupling Fermi sheets at 295 K, with their orbits in a magnetic field, in our DFT code (8 atoms): 284 s on 16 vCPUs (AMD EPYC 9755).", "r²SCAN Fermi sheets at 295 K, for the sum over their triangles, in our DFT code (8 atoms): 229 s on 16 vCPUs (AMD EPYC).", "PBEsol Fermi sheets at 295 K, for the sum over their triangles, in our DFT code (8 atoms): 199 s on 16 vCPUs (AMD EPYC).", "LAK Fermi sheets at 295 K, for the sum over their triangles, in our DFT code (8 atoms): 184 s on 16 vCPUs (AMD EPYC).", "HSE06 Fermi sheets at 295 K, for the sum over their triangles, in our DFT code (8 atoms): 236 s on 16 vCPUs (AMD EPYC).", "r²SCAN with spin–orbit coupling Fermi sheets at 295 K, for the sum over their triangles, in our DFT code, in which at least one calculation stopped for want of memory: 69 s on 16 vCPUs (AMD EPYC).", "r²SCAN with spin–orbit coupling Fermi sheets at 295 K, for the sum over their triangles, in our DFT code (8 atoms): 626 s on 32 vCPUs (AMD EPYC)."]}